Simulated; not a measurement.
{"title": "C₂H₂(g) → C₂H₂*, at two neighbouring atoms of a step's edge (bare C and bare C) on otherwise H-covered 4H-SiC(0001) with bilayer steps", "sort": "addition to dangling bonds", "process": "epitaxy on 4H-SiC from the vapour, or its doping, pretreatment or contamination", "equation": "C₂H₂(g) → C₂H₂*", "surface": "H-covered 4H-SiC(0001) with bilayer steps: the face that ends in Si, with a strip of the top bilayer, four zigzag chains wide, that runs along ⟨11-20⟩ and repeats every eight. The slab is two atomic layers thinner between the strips. The site is at the edge that ends in atoms with one dangling bond each. At the other edge, a top atom of Si is bonded to the lower terrace, and one of C bears two H. The terraces are far narrower than an off-axis wafer's, and only one of the polytype's two sorts of bilayer is on top. Each dangling bond bears H, except at the reacting site. The site is two neighbouring atoms of a step's edge (C and C), which are bare. What it costs to uncover a site isn't counted. In the equation, * marks a group on the surface.", "molecules": ["acetylene"], "series": [{"series": "addition to dangling bonds, as the face changes (reaction: C₂H₂(g) → C₂H₂*; crystal: 4H-SiC; cover of the other sites: H)", "what_changes": "the face", "here": "(0001) with bilayer steps, at two neighbouring atoms of a step's edge (bare C and bare C)"}, {"series": "addition to dangling bonds, as the reaction changes (crystal: 4H-SiC; face: (0001) with bilayer steps; cover of the other sites: H; at two neighbouring atoms of a step's edge (bare C and bare C))", "what_changes": "the reaction", "here": "C₂H₂(g) → C₂H₂*"}, {"series": "addition to dangling bonds, as the site changes (reaction: C₂H₂(g) → C₂H₂*; crystal: 4H-SiC; face: (0001) with bilayer steps; cover of the other sites: H)", "what_changes": "the site", "here": "at two neighbouring atoms of a step's edge (bare C and bare C)"}], "method": {"slab": "The slab has 6 atomic layers, and was built at the bulk's r²SCAN+rVV10 lattice constants. Its lowest two layers are held, as is the underside's ending of H. The top's reconstruction and cover were chosen, and weren't tested against others. For this record DFT relaxed all but the 96 held atoms of the slab's 222 (Si₈₀C₈₀H₆₂), in a periodic cell of 12.30 by 21.30 Å at 90° (2.62 nm²) that is 22.5 Å high.", "dft": "Plane-wave PAW DFT in our DFT code, with a cutoff of 510 eV (around which the plane waves fade out), the single k-point (0.25, 0.25), Gaussian smearing of 0.02 eV and a dipole correction. Each gas is one molecule in a box, at the same cutoff. Structures were converged on r²SCAN+rVV10's own forces, to 0.03 eV/Å unless a doubt says otherwise, by our optimiser, in which a learned potential only chooses the next point. Each energy is then a single point with a search for lower electronic states, magnetic ones included. The values in HSE06-D3(BJ), rev-vdW-DF2, RPBE and ωB97M-V are such single points on r²SCAN+rVV10's structures, and not those methods' own minima or saddles. RPBE has no dispersion term, so can put a state that dispersion binds, as it does a large adsorbed molecule, far too high.", "search": "Paths were searched with the potential PET-MAD (PET-MAD-S 1.6, learned from r²SCAN without spin), with D3(BJ) added. From 1 choice of reacting atoms it relaxed 95 poses with the bonds half made, tried to climb from 1 of them to saddles, and drove the bonds from 10 other starts, and found 10 paths, repeats included. 2 of the lowest paths were then tried in DFT. The record gives one that runs downhill from the gas if there is one, and otherwise the lowest, preferring those without side reactions. Each saddle has a negative curvature in DFT, and was followed down on both sides. A lower path, or another reaction altogether, may exist. Any barrier between the gas and the path's start wasn't searched for in DFT.", "zero_point_terms": "They are harmonic, from the vibrations of 14 atoms at and around the reacting bonds, with all the others held. Each is for r²SCAN+rVV10's own states, and needn't suit a method whose value is between others.", "warnings": "The optimiser's points go through the program's interface for dynamics, which can warn of a trajectory's energy whenever the search jumps to an unrelated structure. A real change of electronic state at a given structure shows against its single point, and is then listed as a doubt."}, "known_errors": ["This sort of step missed our check against measurements. Against the measured activation energy of acetylene's sticking on Si(001), with zero-point terms added and the lowest of our mechanisms, r²SCAN+rVV10 was 0.50 eV too low (311% of its size). On the same structures the error was 0.48 eV (302%) in HSE06-D3(BJ), 0.41 eV (255%) in rev-vdW-DF2, 0.01 eV (6%) in RPBE. An apparent activation energy of sticking is only a rough measure of the saddle's energy from the gas.", "In 94 random steps of this kind, a second search with two to four times the tries found a path more than 0.1 eV lower, or one with no barrier, in 6, where barriers averaged 1.0 eV. Six slower ones hadn't ended, and neither search can find a mechanism that wasn't among its routes.", "On our structures, mostly of non-metals, VASP's single points repeated 133 of r²SCAN+rVV10's barriers to 0.008 eV on average (1% of their mean size), and 159 reaction energies to 0.012 eV (1%). A finer k-mesh moved such values by under 0.01 eV on average (under 1%), and by 0.17 eV at most.", "Energies are electronic ones, extrapolated to no smearing, with no zero-point, thermal or entropy terms and no spin–orbit coupling. They hold for this slab and coverage, and the slab's size wasn't varied for this case."], "doubts": ["Some of these results are doubtful; see the notes after them."], "reacting_bonds": {"site_and_mechanism": "one C atom bonds to each site", "bonds_to_form": ["C223–C30", "C224–C31"]}, "outcome": "Two saddles were found on the path.", "values": [{"quantity": "barrier", "definition": "The energy of saddle 1 less that of the path's start. It's the path's largest rise from a minimum to a later saddle.", "eV": {"r²SCAN+rVV10": 0.32, "HSE06-D3(BJ)": 0.34, "rev-vdW-DF2": 0.29, "RPBE": 0.54, "ωB97M-V": 0.48}, "agreement": "The slab's 4 methods with dispersion span 0.19 eV, or 59% of r²SCAN+rVV10's value.", "zero_point_term_to_add_eV": {"r²SCAN+rVV10": -0.01}}, {"quantity": "saddle's energy from the gas", "definition": "The energy of saddle 1 less that of the reactants apart. It's negative where the saddle lies below the gas's level.", "eV": {"r²SCAN+rVV10": 0.12, "HSE06-D3(BJ)": 0.07, "rev-vdW-DF2": 0.09, "RPBE": 0.61, "ωB97M-V": 0.23}, "agreement": "The slab's 4 methods with dispersion agree on the sign, and span 0.16 eV, or 133% of r²SCAN+rVV10's value. RPBE, without dispersion, has the same sign as r²SCAN+rVV10.", "zero_point_term_to_add_eV": {"r²SCAN+rVV10": 0.01}}, {"quantity": "reverse barrier", "definition": "The energy of saddle 1 less that of the path's end. It's the largest such rise on the way back from the path's end.", "eV": {"r²SCAN+rVV10": 4.09, "HSE06-D3(BJ)": 4.45, "rev-vdW-DF2": 4.26, "RPBE": 3.98, "ωB97M-V": 4.56}, "agreement": "The slab's 4 methods with dispersion span 0.47 eV, or 11% of r²SCAN+rVV10's value.", "zero_point_term_to_add_eV": {"r²SCAN+rVV10": -0.2}}, {"quantity": "largest rise", "definition": "Each method's own largest rise from one state to a later one, between the reactants and the products, among the states that it calculated. In r²SCAN+rVV10 it's from the path's start to saddle 1.", "eV": {"r²SCAN+rVV10": 0.32, "HSE06-D3(BJ)": 0.34, "rev-vdW-DF2": 0.29, "RPBE": 0.61, "ωB97M-V": 0.48}, "agreement": "The slab's 4 methods with dispersion span 0.19 eV, or 59% of r²SCAN+rVV10's value.", "zero_point_term_to_add_eV": {"r²SCAN+rVV10": -0.01}}, {"quantity": "adsorption energy", "definition": "The energy of the path's start less that of the reactants apart. It's negative where the gas binds, before it reacts. Only places near the reacting sites were searched.", "eV": {"r²SCAN+rVV10": -0.2, "HSE06-D3(BJ)": -0.26, "rev-vdW-DF2": -0.2, "RPBE": 0.08, "ωB97M-V": -0.25}, "agreement": "The slab's 4 methods with dispersion agree on the sign, and span 0.06 eV, or 30% of r²SCAN+rVV10's value. RPBE, without dispersion, has the opposite sign to r²SCAN+rVV10.", "zero_point_term_to_add_eV": {"r²SCAN+rVV10": 0.02}}, {"quantity": "reaction energy", "definition": "The energy of the path's end less that of the reactants apart. It's negative where the step releases energy. The product is the minimum in which this path ends, and may not be the lowest.", "eV": {"r²SCAN+rVV10": -3.97, "HSE06-D3(BJ)": -4.37, "rev-vdW-DF2": -4.17, "RPBE": -3.37, "ωB97M-V": -4.33}, "agreement": "The slab's 4 methods with dispersion agree on the sign, and span 0.40 eV, or 10% of r²SCAN+rVV10's value. RPBE, without dispersion, has the same sign as r²SCAN+rVV10.", "zero_point_term_to_add_eV": {"r²SCAN+rVV10": 0.21}}], "rate_constants": {"about": "log₁₀ of rates in s⁻¹ over one saddle at one site, by harmonic transition-state theory. Each takes its method's energies, and r²SCAN+rVV10's quantum vibrations of the atoms that the zero-point terms cover, with those under 50 cm⁻¹ raised to that. The spread is that of the methods with dispersion. It isn't the whole error, since tunnelling, other paths, anharmonic motion and the other atoms' entropy are left out. None is given where a barrier is too low for the theory, or from a molecule that the method binds by under 3kT. They haven't been checked against measurements, and aren't rates of growth or etching.", "tables": [{"of": "From the gas over saddle 1. It's for a free site and an ideal gas at 1 Torr, and holds while adsorbed molecules mostly desorb again. None is given where they would mostly fill the site.", "rates": [{"celsius": 1100, "log10_per_second": {"r²SCAN+rVV10": 2.8, "HSE06-D3(BJ)": 3.0, "rev-vdW-DF2": 3.0, "RPBE": 1.0, "ωB97M-V": 2.4}, "spread_in_decades": 0.6}, {"celsius": 1350, "log10_per_second": {"r²SCAN+rVV10": 3.0, "HSE06-D3(BJ)": 3.2, "rev-vdW-DF2": 3.1, "RPBE": 1.5, "ωB97M-V": 2.7}, "spread_in_decades": 0.5}, {"celsius": 1600, "log10_per_second": {"r²SCAN+rVV10": 3.2, "HSE06-D3(BJ)": 3.3, "rev-vdW-DF2": 3.2, "RPBE": 1.8, "ωB97M-V": 2.9}, "spread_in_decades": 0.4}]}, {"of": "Backwards from the path's end over saddle 1.", "rates": [{"celsius": 1100, "log10_per_second": {"r²SCAN+rVV10": 1.3, "HSE06-D3(BJ)": 0.0, "rev-vdW-DF2": 0.7, "RPBE": 1.8, "ωB97M-V": -0.4}, "spread_in_decades": 1.7}, {"celsius": 1350, "log10_per_second": {"r²SCAN+rVV10": 3.6, "HSE06-D3(BJ)": 2.5, "rev-vdW-DF2": 3.1, "RPBE": 4.0, "ωB97M-V": 2.2}, "spread_in_decades": 1.4}, {"celsius": 1600, "log10_per_second": {"r²SCAN+rVV10": 5.3, "HSE06-D3(BJ)": 4.4, "rev-vdW-DF2": 4.9, "RPBE": 5.6, "ωB97M-V": 4.1}, "spread_in_decades": 1.2}]}]}, "notes": ["Where two minima follow each other on the path, the saddle between them wasn't located. They can differ in conformation or in bonding."], "states": {"about": "All of these are r²SCAN+rVV10's, unless a key names another method. An atom's number is its place in the cell, and a bonded neighbour is any atom within about 1.3 times the sum of the covalent radii, which at a saddle can be a mere contact. Energies count from the surface before the step, with any arriving gas far away. An imaginary wavenumber is from DFT's curvature along a direction that the optimiser's model gave, so its size is a lower limit. Stiff vibrations are the harmonic ones above 1300 cm⁻¹, of the atoms around the reacting bonds alone. Bader's charges are left out where their basins were doubtful, and on a slab with covalent bonds between like atoms, where their signs can mislead. Löwdin's are on another scale, and are too positive by the electrons that their orbitals miss, as their mean shows. Atoms' moments are Hirshfeld's. A slab's gap and edges are those of the whole thin slab at its k-points, surface states and underside included, so they aren't the material's own. Those points omit Γ, so they can overstate even the slab's gap, and serve only to compare states. Where a molecule has no bound empty level, its LUMO is a state of its box. The dipole is the whole cell's, and is positive where its positive end is on top.", "in_order": [{"state": "the surface before the step", "is": "a minimum", "stiff_vibrations_per_cm": [2179, 2180, 2191], "bonded_neighbours_Å": {"C30": "Si15 1.84, Si14 1.85, Si46 1.85", "C31": "Si15 1.84, Si16 1.85, Si47 1.85"}, "loewdin_charges_e": {"C30": -0.78, "C31": -0.78, "mean of all atoms": 0.04}, "moments_muB": {"cell": 2.0, "C31": 0.61, "C30": 0.61, "Si15": 0.11}, "gap_eV": {"r²SCAN+rVV10": 1.62, "HSE06-D3(BJ)": 2.3}, "band_edges_from_the_vacuum_eV": {"r²SCAN+rVV10": {"highest_filled": -5.94, "lowest_empty": -4.33}, "HSE06-D3(BJ)": {"highest_filled": -6.32, "lowest_empty": -4.02}}, "dipole_e_Å": -2.42}, {"state": "the arriving gas", "is": "a molecule of C₂H₂", "stiff_vibrations_per_cm": [2062, 3416, 3518], "bonded_neighbours_Å": {"C223": "H226 1.06, C224 1.20", "C224": "H225 1.06, C223 1.20"}, "loewdin_charges_e": {"C223": -0.16, "C224": -0.16, "mean of all atoms": 0.05}, "homo_lumo_gap_eV": {"r²SCAN+rVV10": 7.35, "HSE06-D3(BJ)": 7.76}}, {"state": "the path's start", "is": "a minimum", "energy_eV": -0.2, "lengths_Å": {"C223–C30": 4.82, "C224–C31": 3.71}, "stiff_vibrations_per_cm": [2048, 2177, 2180, 2189, 3407, 3508], "bonded_neighbours_Å": {"C30": "Si15 1.84, Si14 1.85, Si46 1.85", "C31": "Si15 1.84, Si16 1.84, Si47 1.85", "C223": "H226 1.06, C224 1.20", "C224": "H225 1.06, C223 1.20"}, "loewdin_charges_e": {"C30": -0.77, "C31": -0.77, "C223": -0.17, "C224": -0.16, "mean of all atoms": 0.04}, "moments_muB": {"cell": 2.0, "C31": 0.61, "C30": 0.61, "Si15": 0.11}, "gap_eV": {"r²SCAN+rVV10": 1.65, "HSE06-D3(BJ)": 2.33}, "dipole_e_Å": -2.41}, {"state": "saddle 1", "is": "a saddle", "energy_eV": 0.12, "lengths_Å": {"C223–C30": 3.98, "C224–C31": 2.26}, "imaginary_wavenumber_per_cm": 369, "stiff_vibrations_per_cm": [1850, 2176, 2187, 2194, 3320, 3442], "bonded_neighbours_Å": {"C30": "Si14 1.84, Si15 1.85, Si46 1.85", "C31": "Si15 1.85, Si16 1.85, Si47 1.87", "C223": "H226 1.06, C224 1.23", "C224": "H225 1.07, C223 1.23"}, "loewdin_charges_e": {"C30": -0.77, "C31": -0.78, "C223": -0.13, "C224": -0.15, "mean of all atoms": 0.04}, "moments_muB": {"cell": 2.0, "C30": 0.61, "C31": 0.44, "C223": 0.34}, "gap_eV": {"r²SCAN+rVV10": 1.54, "HSE06-D3(BJ)": 2.2}, "dipole_e_Å": -2.28}, {"state": "intermediate 1", "is": "a minimum", "energy_eV": -0.94, "lengths_Å": {"C223–C30": 4.14, "C224–C31": 1.53}}, {"state": "intermediate 2", "is": "a minimum", "energy_eV": -0.97, "lengths_Å": {"C223–C30": 3.24, "C224–C31": 1.53}, "stiff_vibrations_per_cm": [1606, 2177, 2180, 2194, 3058, 3243], "bonded_neighbours_Å": {"C30": "Si15 1.85, Si14 1.85, Si46 1.85", "C31": "C224 1.53, Si15 1.88, Si16 1.89, Si47 1.92", "C223": "H226 1.08, C224 1.31", "C224": "H225 1.09, C223 1.31, C31 1.53"}, "loewdin_charges_e": {"C30": -0.79, "C31": -0.73, "C223": -0.15, "C224": -0.14, "mean of all atoms": 0.04}, "moments_muB": {"cell": 0.0, "C223": -0.74, "C30": 0.57}, "gap_eV": {"r²SCAN+rVV10": 1.71, "HSE06-D3(BJ)": 2.39}, "dipole_e_Å": -2.43}, {"state": "saddle 2", "is": "a saddle", "energy_eV": -0.95, "lengths_Å": {"C223–C30": 2.96, "C224–C31": 1.52}, "imaginary_wavenumber_per_cm": 303, "stiff_vibrations_per_cm": [1600, 2175, 2176, 2192, 3026, 3333], "bonded_neighbours_Å": {"C30": "Si15 1.84, Si14 1.85, Si46 1.86", "C31": "C224 1.52, Si15 1.88, Si16 1.89, Si47 1.92", "C223": "H226 1.07, C224 1.30", "C224": "H225 1.09, C223 1.30, C31 1.52"}, "loewdin_charges_e": {"C30": -0.81, "C31": -0.73, "C223": -0.16, "C224": -0.13, "mean of all atoms": 0.04}, "moments_muB": {"cell": 0.0, "C223": -0.64, "C30": 0.51}, "gap_eV": {"r²SCAN+rVV10": 1.78, "HSE06-D3(BJ)": 2.44}, "dipole_e_Å": -2.38}, {"state": "the path's end", "is": "a minimum", "energy_eV": -3.97, "lengths_Å": {"C223–C30": 1.52, "C224–C31": 1.52}, "stiff_vibrations_per_cm": [1341, 1503, 2174, 2174, 2200, 3129, 3150], "bonded_neighbours_Å": {"C30": "C223 1.52, Si15 1.88, Si14 1.90, Si46 1.91", "C31": "C224 1.52, Si15 1.88, Si16 1.90, Si47 1.91", "C223": "H226 1.09, C224 1.36, C30 1.52, Si15 2.34", "C224": "H225 1.09, C223 1.36, C31 1.52, Si15 2.34"}, "loewdin_charges_e": {"C30": -0.75, "C31": -0.75, "C223": -0.14, "C224": -0.14, "mean of all atoms": 0.04}, "gap_eV": {"r²SCAN+rVV10": 3.23, "HSE06-D3(BJ)": 3.85}, "dipole_e_Å": -2.35, "other_bonds_since_the_reactants": "Si15–C223 and Si15–C224 formed"}]}, "structures": {"about": "Positions in Å of the reacting groups and the atoms that hold them, with the vacuum along +z. The slab is periodic in its plane, so two bonded atoms may be printed a cell apart. The minima and saddles are r²SCAN+rVV10's.", "the path's start": "Si14 3.06 8.78 12.76; Si15 6.15 8.80 12.77; Si16 9.24 8.78 12.76; C30 4.61 9.51 12.06; C31 7.69 9.51 12.06; Si46 4.61 9.75 10.23; Si47 7.69 9.75 10.23; C223 7.89 11.52 14.96; C224 7.80 12.49 14.27; H225 7.72 13.35 13.65; H226 7.96 10.66 15.59", "saddle 1": "Si14 3.06 8.77 12.76; Si15 6.15 8.76 12.77; Si16 9.23 8.76 12.77; C30 4.61 9.49 12.07; C31 7.69 9.56 12.13; Si46 4.61 9.75 10.24; Si47 7.68 9.76 10.27; C223 7.15 11.13 14.66; C224 7.64 11.31 13.55; H225 8.14 11.96 12.86; H226 6.67 10.77 15.54", "saddle 2": "Si14 3.08 8.78 12.77; Si15 6.15 8.68 12.76; Si16 9.24 8.73 12.76; C30 4.64 9.50 12.09; C31 7.68 9.62 12.20; Si46 4.62 9.76 10.26; Si47 7.68 9.76 10.28; C223 6.44 11.33 13.57; C224 7.54 10.87 13.06; H225 8.47 11.39 13.32; H226 5.39 11.43 13.76", "the path's end": "Si14 3.12 8.82 12.78; Si15 6.15 8.52 12.74; Si16 9.18 8.82 12.78; C30 4.73 9.62 12.18; C31 7.57 9.62 12.18; Si46 4.64 9.75 10.27; Si47 7.66 9.75 10.27; C223 5.47 10.76 12.85; C224 6.83 10.76 12.85; H225 7.37 11.57 13.34; H226 4.93 11.57 13.34"}, "notes_on_the_results": {"doubts": ["The total spin changes between saddle 1 and intermediate 1. The crossing between the spin states wasn't calculated, and may lie higher or slow the step."]}, "run_times": ["relaxations with the learned potential PET-MAD and D3(BJ) (222 atoms): 36 s on 8 vCPUs (Intel Xeon).", "r²SCAN+rVV10 relaxation in our DFT code, with the learned potential PET-MAD choosing the steps, 7 runs (222 to 226 atoms): 77 to 730 s each on 16 vCPUs (AMD EPYC).", "r²SCAN+rVV10 single point in our DFT code, with a search for lower electronic states, 13 runs (222 to 226 atoms): 266 to 488 s each on 16 vCPUs (AMD EPYC, Intel Xeon).", "search for the step's paths with the learned potential PET-MAD and D3(BJ) (226 atoms): 2,067 s on 16 vCPUs (Intel Xeon).", "r²SCAN+rVV10 relaxation of a molecule in our DFT code, with the learned potential PET-MAD choosing the steps (4 atoms): 30 s on 8 vCPUs (AMD EPYC).", "r²SCAN+rVV10 single point of a molecule in our DFT code, with a search for lower electronic states (4 atoms): 27 s on 8 vCPUs (AMD EPYC).", "r²SCAN+rVV10 search for saddles and their ends in our DFT code, with the learned potential PET-MAD choosing the steps (226 atoms): 9,447 s on 16 vCPUs (AMD EPYC).", "rev-vdW-DF2 single point of a molecule in our DFT code, with a search for lower electronic states (4 atoms): 10 s on 8 vCPUs (AMD EPYC).", "RPBE single point of a molecule in our DFT code, with a search for lower electronic states (4 atoms): 5 s on 8 vCPUs (AMD EPYC).", "HSE06-D3(BJ) single point of a molecule in our DFT code, with a search for lower electronic states (4 atoms): 11 s on 8 vCPUs (AMD EPYC).", "ωB97M-V single point of a molecule in our DFT code, with a search for lower electronic states (4 atoms): 32 s on 8 vCPUs (AMD EPYC).", "rev-vdW-DF2 single point in our DFT code, with a search for lower electronic states (222 atoms): 195 s on 16 vCPUs (AMD EPYC).", "RPBE single point in our DFT code, with a search for lower electronic states (222 atoms): 178 s on 16 vCPUs (AMD EPYC).", "HSE06-D3(BJ) single point in our DFT code, with a search for lower electronic states (222 atoms): 53 s on one H200.", "ωB97M-V single point in our DFT code, with a search for lower electronic states (222 atoms): 100 s on one H200.", "rev-vdW-DF2 single points on 5 structures in our DFT code, with a search for lower electronic states (226 atoms): 1,524 s on 16 vCPUs (AMD EPYC).", "RPBE single points on 5 structures in our DFT code, with a search for lower electronic states (226 atoms): 1,102 s on 16 vCPUs (AMD EPYC).", "HSE06-D3(BJ) single points on 5 structures in our DFT code, with a search for lower electronic states (226 atoms): 116 s on one H200.", "ωB97M-V single points on 5 structures in our DFT code, with a search for lower electronic states (226 atoms): 516 s on one H200.", "r²SCAN+rVV10 force constants by finite differences in our DFT code, 6 runs (222 to 226 atoms): 1,447 to 3,026 s each on 16 vCPUs (AMD EPYC).", "r²SCAN+rVV10 force constants by finite differences in our DFT code (4 atoms): 42 s on 8 vCPUs (AMD EPYC)."]}